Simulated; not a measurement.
{"formula": "La2CuAlSe5", "space_group": "Cmc2_1", "property": "band gap", "method": {"name": "HSE06, without phonons or spin–orbit coupling, but for the values that name the coupling", "program": "dft", "known_error": "In our tests on 80 compounds of Cu or Ag, HSE06 missed the measured gap by 0.35 eV on average, and was usually too narrow."}, "notes": ["Coordinates of k are in the reciprocal axes of the conventional cell."], "structure": {"cell": {"a": 4.162, "b": 18.023, "c": 11.645}, "sites": [["La", "4a", 0, 0.1131, 0], ["La", "4a", 0, 0.1199, 0.3792], ["Cu", "4a", 0, 0.2519, 0.5667], ["Al", "4a", 0, 0.4049, 0.2119], ["Se", "4a", 0, 0.0419, 0.6315], ["Se", "4a", 0, 0.3035, 0.3511], ["Se", "4a", 0, 0.311, 0.0443], ["Se", "4a", 0, 0.3575, 0.686], ["Se", "4a", 0, 0.4917, 0.3885]], "relaxed_in": "r²SCAN", "starting_structure": "a calculated one from the Alexandria database"}, "values": {"band_gap_eV": 1.54, "gap_type": "indirect", "valence_top_at": "Γ", "conduction_bottom_at": "zone-boundary point k = (0, 1, 0)", "least_direct_gap_eV": 1.71, "least_direct_gap_at": "Γ", "band_gap_with_spin_orbit_eV": 1.51}, "ground_state": {"method": "r²SCAN", "program": "dft", "energy_above_hull_meV_per_atom": 29, "band_gap_eV": 1.17, "magnetic_order": "none"}, "notes_on_the_results": {"notes": ["The gap with spin–orbit coupling is HSE06's, less the 0.03 eV that the coupling takes from the gap in r²SCAN on this structure."]}, "run_times": {"this_property": ["HSE06 single point with band energies (18 atoms, 60 k-points, bands at 2 k-points): 61 s on 32 vCPUs (AMD EPYC).", "r²SCAN+SOC single point with band energies (18 atoms, 24 k-points, with a search for the band edges over many further k-points): 2.1 min on 16 vCPUs (AMD EPYC).", "Together these used 66 vCPU-minutes.", "Of these, the runs added for a study of the band edges with spin–orbit coupling (methods run: r²SCAN+SOC) used 34 vCPU-minutes.", "A calculation may also rest on runs that weren't added for it."]}}